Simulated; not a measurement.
{"step": "HCOOH* → HCOO* + H*", "covered_by": "CO*, 10 in the cell, or 9.0 a nm²", "face": "Mo(321)", "about": "Part of a network of reactions for the thermal atomic layer deposition of Mo on itself. The slab was cut from the crystal at rev-vdW-DF2's lattice (a = 3.149 Å), and is 8.2 Å thick, with its lowest 45% of atoms held. It has narrow (110) terraces, between close-packed steps. In rev-vdW-DF2's tests of this slab with Cl, CO and an adatom, a finer k-mesh than the energies' moved an energy of adsorption by up to 0.02 eV (0.9%), a wider cell (where the site was the same) by 0.010 eV (0.5%), and more held layers by 0.007 eV (0.4%), where the percentages are of those energies' mean size.", "method": "Plane-wave PAW DFT in our DFT code. rev-vdW-DF2 made the structures and vibrations, from starts that learned potentials proposed, and r²SCAN+rVV10, optB88-vdW and RPBE are single points on those structures. optB88-vdW is close kin to rev-vdW-DF2, so their agreement shows little. RPBE has no dispersion, so it binds large fragments too weakly, to the slab and to each other. A star marks what is adsorbed. Energies are electronic, with no zero-point energy unless they say so. PET-MAD ran with D3 dispersion. The slab is Mo66, with its lowest 30 atoms held, in a cell of 1.11 nm² by 25 Å, with a dipole correction. Its k-mesh is 2×2 shifted for structures and 3×3 for energies, which are extrapolated from a Gaussian smearing of 0.2 eV. Each energy had a search for lower electronic states. rev-vdW-DF2's also tested for a magnet, and the other methods have spin only where it found one. In a bond or a structure the slab's atoms are marked (s) and the layer's (l), and z is from the slab's highest atom under the layer alone. Atoms count as bonded within 1.22 times the sum of their covalent radii plus 0.1 Å, and hollows of different stacking aren't told apart. Wavenumbers are with the slab held still, so by the reduced mass the stretch of a bond to one of its atoms is too low, by up to about half where that atom is much the lighter. The layer is held still too, so the stretch of a heavy atom's bond to one of its light atoms can be several times too low. The layer's copies are spectators, and whatever the equation names is added to them. Every structure has that same count, which stay whole on the slab but are arranged anew, and its energy is taken against the layer alone, as its own search arranged it, which needn't be the lowest way. What is added can squeeze the spectators into the rest of a small cell, which can cost more than on a wide face at this coverage. Only a metal atom that is added, bare or in a complex, may bond to spectators, and not if one of its ligands is their like. Any other bond to one counts as another species, and so as another step. Whether such a layer would form, or last at a process's temperature, isn't tested here. Each reactant and product is at its lowest found, in a cell of its own with the whole layer.", "the_layer_alone_in_rev-vdW-DF2": {"copies_by_their_bonds": {"C to 4 Mo; O to 1 Mo": 3, "C to 3 Mo; O to 2 Mo": 2, "C to 1 Mo": 2, "C to 2 Mo; O to 1 Mo": 1, "C to 3 Mo": 1, "C to 3 Mo; O to 1 Mo": 1}}, "search": "The learned potential PET-MAD began 18 scans and 40 guesses with the bonds half made, tried tops in 64 further arrangements of the spectators, and refined the lowest. DFT tried 3 of its lowest paths, and a lower one may exist. Moves between sites, of the spectators too, are taken to be faster than the step.", "known_errors": ["Against 15 barriers of small molecules on Ru, Rh, Ir and NiAl, derived from measurements (three are those of functionals that match molecular beams, one of them RPBE), the mean absolute error was 0.41 eV (46% of the mean size) in rev-vdW-DF2, 0.50 (55%) in r²SCAN+rVV10, 0.35 (39%) in optB88-vdW and 0.16 (18%) in RPBE. On average rev-vdW-DF2 put the 7 from the gas 0.56 eV (77%) too low, the 5 splittings on the surface 0.29 eV (31%) too low and the 3 recombinations 0.28 eV (22%) too high. In rev-vdW-DF2, 29 differences between them of over 0.2 eV (0.87 on average) were 58% off, and 86% had the right sign. So rev-vdW-DF2 missed our pass mark (0.2 eV and 25%, with differences under 50% off and 85% right in sign). RPBE met it. Trends between faces are barely tested. No measured case had a halogen, a precursor or a large ligand, or was on Mo or a silicide.", "That check is of clean faces. Among spectators only two values were checked, water's binding among O on Ru and CO's barrier to burning among O on Rh (with 0.44 of a layer, against the measured 0.5), and the mean absolute error was 0.18 eV (20% of the mean size) in rev-vdW-DF2, 0.33 (37%) in r²SCAN+rVV10, 0.18 (21%) in optB88-vdW and 0.27 (30%) in RPBE. These are too few for a pass.", "A lower arrangement may exist. A fragment that is no step's reactant has seldom had such a start.", "Of 161 random states and tops on covered faces, a search twice as long from another seed found one lower by over 0.1 eV for 29 (18%), by 1.12 eV at most, and only a higher one for 25. It found one for 1 of the 2 that had none.", "In 14 random cases with no spin in the narrower cells, VASP's r²SCAN+rVV10 gave the saddles' heights over their two ends within 0.008 eV of this program's on average (1.0% of their mean size), and 0.04 eV at worst."], "outcome": "The top is a saddle that was converged on DFT's forces, with a negative curvature along its mode. DFT relaxations from its two sides gave the structures before and after it. Those could stop at 0.05 eV/Å, so either may be a shelf and no true minimum.", "top_above_the_reactants_eV": {"covered": {"rev-vdW-DF2": 0.78, "r²SCAN+rVV10": 0.79, "optB88-vdW": 0.85, "RPBE": 1.05, "range": "0.27 eV, 31% of their mean size (0.07 eV without RPBE)"}, "clean": {"rev-vdW-DF2": 0.6, "r²SCAN+rVV10": 0.63, "optB88-vdW": 0.69, "RPBE": 1.07}}, "top_above_the_free_molecule_eV": {"covered": {"r²SCAN+rVV10": -0.58, "optB88-vdW": -0.38, "RPBE": 1.02, "signs": "differ, but only by RPBE's"}, "clean": {"rev-vdW-DF2": -1.16, "r²SCAN+rVV10": -1.42, "optB88-vdW": -1.07, "RPBE": 0.0}}, "top_above_the_products_eV": {"covered": {"rev-vdW-DF2": 1.58, "r²SCAN+rVV10": 1.73, "optB88-vdW": 1.84, "RPBE": 2.06, "range": "0.48 eV, 27% of their mean size (0.26 eV without RPBE)"}, "clean": {"rev-vdW-DF2": 2.0, "r²SCAN+rVV10": 2.12, "optB88-vdW": 2.18, "RPBE": 2.55}}, "reaction_energy_eV": {"covered": {"rev-vdW-DF2": -0.79, "r²SCAN+rVV10": -0.94, "optB88-vdW": -0.99, "RPBE": -1.01, "range": "0.22 eV, 24% of their mean size (0.20 eV without RPBE)", "signs": "agree"}, "clean": {"rev-vdW-DF2": -1.4, "r²SCAN+rVV10": -1.49, "optB88-vdW": -1.49, "RPBE": -1.48}}, "rise_of_the_top_from_the_clean_face_eV": {"r²SCAN+rVV10": 0.84, "optB88-vdW": 0.7, "RPBE": 1.02, "signs": "agree"}, "rates": {"about": "By transition-state theory, at kT/h over the highest in free energy of the top and the two sides, with no tunnelling, diffusion or count of equivalent paths. Where two fragments meet, a constant is per site, and is to be multiplied by both coverages. The adsorbate's atoms vibrate harmonically on a rigid slab, with imaginary modes and those under 50 cm⁻¹ raised to that, which understates the entropy of what is loosely bound. They leave out the layer's own vibrations and the entropy of its arrangements.", "°C": [200, 300, 400], "forward": {"rev-vdW-DF2_zero_point_change_to_the_top_eV": -0.17, "rev-vdW-DF2_prefactor_over_the_top_at_300_°C_per_s": "4.1e+12", "log10_rate_constant_per_s": {"rev-vdW-DF2": [6.0, 7.2, 8.1], "r²SCAN+rVV10": [5.9, 7.1, 8.0], "optB88-vdW": [5.3, 6.6, 7.6], "RPBE": [3.1, 4.9, 6.1], "range": [2.9, 2.3, 2.0], "range_without_RPBE": [0.7, 0.6, 0.5]}}, "backward": {"rev-vdW-DF2_zero_point_change_to_the_top_eV": -0.08, "rev-vdW-DF2_prefactor_over_the_top_at_300_°C_per_s": "1.3e+13", "log10_rate_constant_per_s": {"rev-vdW-DF2": [-2.9, 0.0, 2.0], "r²SCAN+rVV10": [-4.5, -1.4, 0.8], "optB88-vdW": [-5.7, -2.3, 0.0], "RPBE": [-8.1, -4.3, -1.6], "range": [5.2, 4.3, 3.6], "range_without_RPBE": [2.8, 2.3, 2.0]}}, "from_the_gas": {"about": "Of an ideal gas that is trapped at every collision, and then either leaves or takes this step, on 15 sites a nm². It assumes a free way to where the path begins, which may be a ready hole in the layer, so the real chance may be orders of magnitude lower.", "collisions_per_site_and_s_at_10_Pa": [12000.0, 11000.0, 10000.0], "log10_chance_per_collision_if_the_way_in_is_free": {"rev-vdW-DF2": [0.0, 0.0, -0.2], "r²SCAN+rVV10": [0.0, 0.0, -0.1], "optB88-vdW": [-0.1, -0.4, -0.9], "RPBE": [-14.3, -12.6, -11.3], "range": [14.3, 12.6, 11.2], "range_without_RPBE": [0.1, 0.4, 0.8]}}}, "in_rev-vdW-DF2": {"apart": {"HCOOH*": "O to 2 Mo", "H*": "H to 3 Mo", "HCOO*": "O to 1 Mo; O to 2 Mo"}, "along_the_path": {"before": {"eV_against_the_top_on_the_structures_mesh": -0.8, "parting_O4–H5_Å": 1.06, "bonded": "O to 2 Mo"}, "top": {"eV_against_the_top_on_the_structures_mesh": 0.0, "parting_O4–H5_Å": 1.34, "bonded": "O to 2 Mo"}, "after": {"eV_against_the_top_on_the_structures_mesh": -1.05, "parting_O4–H5_Å": 3.77, "bonded": "O to 2 Mo; H to 3 Mo"}}, "at_the_top": {"bonds_to_the_slab_Å": {"O1–Mo(s)": [2.16, 2.28]}, "own_bonds_Å": {"O1–C2": 1.3, "C2–H3": 1.1, "C2–O4": 1.25}, "bader_charge_e": -0.36, "bader_charges_e": {"O1": -1.16, "C2": 1.56, "H3": 0.13, "O4": -1.05, "H5": 0.16}, "work_function_eV": {"the_layer_alone": 5.98, "with_it": 5.54}, "wavenumbers_cm-1": "1289i 126 168 198 226 317 342 679 749 977 996 1241 1309 1549 3021", "to_the_nearest_spectators_Å": ["H5–C(l) 2.35", "C2–O(l) 2.63", "O1–C(l) 2.83"], "structure_Å": "O1 0.00 0.00 1.63; C2 0.99 0.59 2.22; H3 0.85 0.88 3.27; O4 2.07 0.84 1.65; H5 1.98 0.64 0.33; Mo(s) -1.16 1.17 0.05; Mo(s) 0.42 -0.90 -0.29; C(l) 3.53 -1.10 0.01; O(l) -0.21 2.69 1.18; C(l) -2.19 -1.74 1.16"}}, "doubts": ["The barrier to getting through the layer from the gas has no estimate here, and may be what limits this step."], "notes_on_the_results": {"doubts": ["HCOOH*, with the layer, moves an atom of the slab by about 0.76 Å, so it doesn't simply lie on the face as that was cut."]}, "run_times": ["a search for a fragment's layers with the learned potential PET-MAD (110 atoms): 4,876 s on 16 vCPUs (AMD EPYC).", "anneals by molecular dynamics, and relaxations with a learned potential, and not DFT (86 atoms): 76 s on one shared H100.", "relaxations with a learned potential, and not DFT (86 atoms): 1 s on one shared H100.", "rev-vdW-DF2 relaxation of a slab in our DFT code, 5 runs (86 atoms): 159 to 327 s each on 16 vCPUs (AMD EPYC, Intel Xeon).", "rev-vdW-DF2 single point on a slab in our DFT code, with a search for lower electronic states, 3 runs (86 to 91 atoms): 34 to 448 s each on 16 vCPUs (AMD EPYC).", "a search for a fragment's poses with the learned potential PET-MAD (71 atoms): 361 s on 16 vCPUs (Intel Xeon).", "a search for a step's saddles with the learned potential PET-MAD, 2 runs (71 to 91 atoms): 892 to 1,720 s each on 16 vCPUs (Intel Xeon).", "a search for a fragment's poses among spectators with the learned potential PET-MAD (91 atoms): 726 s on 16 vCPUs (AMD EPYC).", "rev-vdW-DF2 search for a saddle and its ends in our DFT code, with the learned potential PET-MAD choosing the steps (91 atoms): 995 s on 16 vCPUs (AMD EPYC).", "r²SCAN+rVV10 single point on a slab in our DFT code, with a search for lower electronic states, 2 runs (86 to 91 atoms): 206 to 500 s each on 16 vCPUs (AMD EPYC, Intel Xeon).", "optB88-vdW single point on a slab in our DFT code, with a search for lower electronic states, 2 runs (86 to 91 atoms): 91 to 205 s each on 16 vCPUs (AMD EPYC, Intel Xeon).", "RPBE single point on a slab in our DFT code, with a search for lower electronic states, 2 runs (86 to 91 atoms): 72 to 260 s each on 16 vCPUs (AMD EPYC, Intel Xeon).", "rev-vdW-DF2 force constants of an adsorbate by finite differences in our DFT code (91 atoms): 925 s on 16 vCPUs (Intel Xeon)."]}